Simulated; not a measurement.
{"formula": "GaAs", "space_group": "F-43m", "property": "sound speeds, the Debye temperature, and rough estimates of the thermal conductivity", "method": {"name": "Christoffel's equation for sound, starting from the crystal as relaxed in vdW-DF2", "program": "VASP 6.6.1", "run_in": "vdW-DF2", "by_quantity": ["Debye temperature, longitudinal speed of sound, transverse speed of sound: vdW-DF2, from the elastic constants"], "in_general": "The elastic constants, from strained cells in the ground state's own method, give the speeds and the Debye temperature. Cahill's model gives the conductivity of a glass, and Slack's formula a rough one for the crystal, with no scattering calculated and the anharmonicity guessed from Poisson's ratio. In our test on 51 measured crystals, with r²SCAN's elastic constants, Slack's was typically off by a factor of 2.6, either way. The ground state's own program gives the stresses. Our own scripts fit the elastic constants to them, and apply the published formulas."}, "structure": {"cell": {"a": 5.928}, "sites": [["Ga", "4a", 0, 0, 0], ["As", "4c", 0.25, 0.25, 0.25]], "relaxed_in": "vdW-DF2", "starting_structure": "a measured one from the Crystallography Open Database"}, "values": {"longitudinal_sound_speed_of_a_polycrystal_in_km/s": 4.39, "shear_sound_speed_of_a_polycrystal_in_km/s": 2.67, "Debye_mean_of_the_sound_speeds_in_km/s": 2.93, "highest_sound_speed_in_any_direction_in_km/s": 4.65, "lowest_sound_speed_in_any_direction_in_km/s": 2.27, "acoustic_impedance_of_a_polycrystal_in_MRayl": 20.2, "Debye_temperature_from_the_elastic_constants_in_K": 295, "least_lattice_thermal_conductivity_at_300_K_by_Cahill's_model_in_W/(m_K)": 0.58, "lattice_thermal_conductivity_at_300_K_by_Slack's_formula_in_W/(m_K)": null}, "notes_on_the_results": {"notes": ["Sound, from the elastic constants by VASP's vdW-DF2: in a polycrystal 4.39 km/s lengthwise and 2.67 in shear, from a bulk modulus of 45.0 GPa, a shear modulus of 32.9 GPa and a density of 4.61 g/cm³. Its acoustic impedance is 20.2 MRayl.", "The three waves' speeds in km/s are 4.08, 2.98 and 2.98 along a. Over all directions they range from 2.27 to 4.65.", "Debye temperature: 295 K, from a mean speed of 2.93 km/s, which is over the single crystal's directions and weights the slowest waves most.", "Cahill's model gives 0.58 W/(m K) at 300 K for the conductivity that its lattice would have as a glass, which is roughly the least that it could have.", "In vdW-DF2 it is a metal, whose electrons carry and scatter heat, so Slack's estimate is left out."]}, "run_times": {"this_calculation": ["The learned potential PET-OMat, finite-difference Hessian to precondition DFT's relaxation, 2 runs (2 atoms): 10 s each on 4 vCPUs (AMD EPYC).", "VASP, vdW-DF2 relaxation in a fixed cell for the elastic constants, 2 runs (2 atoms, 20×20×20 k-mesh, 2 steps): 3.5 to 3.7 min each on 16 vCPUs (AMD EPYC).", "Together these used 2.0 vCPU-hours."]}}